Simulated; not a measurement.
{"material": "amorphous P₀.₇Ga₀.₃O₂.₂ on GaN", "family": "amorphous insulators on GaN and silicon carbide", "design": {"channel": "GaN", "host": "P", "guest": "Ga", "share": 0.3, "nitrogen": 0}, "what": "one cell of amorphous P₀.₇Ga₀.₃O₂.₂", "formula": "Ga11O79P25", "method": "Quenched from the melt with the learned potential PET-MAD, which also gave the vibrations, and relaxed with its cell in r²SCAN (our DFT code). The gap with vibrations is from one snapshot, so its difference from the gap at rest is noisy. A gap is at Γ. It passes over one filled level for every 20 anions, and up to as many empty ones that are spread over fewer than ten atoms. The optical permittivity is from r²SCAN in VASP.", "check_against_measurements": {"summary": "Barriers for holes were compared with 18 photoemission values from three groups, mostly of simple oxides on GaN. A change of insulator within one group's values was 0.63 eV off, against 1.03 eV for predicting no change, but among the metal oxides alone it was hardly better than predicting no change. Barriers for electrons failed the same check (1.6 eV off, no better than no change), and oxynitrides, the interface's own dipole and the other properties are unchecked.", "properties": {"barrier for holes": {"bar": "missed, with an error in a change of 0.63 eV, where 0.5 was allowed and predicting no change gives 1.03", "least_change_taken_as_resolved": "0.65 eV"}}, "failed": {"barrier for electrons": "an error in a change of 1.63 eV, against a bar of 0.50 and 1.60 for predicting no change"}}, "known_limit": "Against 12 measured cases on GaN and SiC, ten of this method's conduction edges were within about 0.8 eV, as often high as low. MgO's was about 3 eV too low, and that of an oxide of Al and Ti 1.5 eV too high. So a change in the barrier for electrons between insulators was no better than predicting none.", "caveats": ["By our own rule, a cell is partly crystallised if its cations' strongest Bragg peak is over half a perfect crystal's. Glassy ones have 0.15 to 0.4 of it, and some lie between.", "The hybrid's gaps of these glasses can miss those of real films by about 2 eV either way. Silica's is 9.9 eV against a measured 8.9 (Afanas'ev and Stesmans, 2000), and MgO's barriers on GaN are 2.3 eV for holes and 0.1 for electrons, against a measured 1.2 and 2.8 (Supardan and colleagues, 2019)."], "quench_ps": 14.4, "partly_crystallised": false, "density_g_cm3": 2.538, "optical_permittivity_zz": 2.121, "gap_ev": {"r2scan": 4.609, "hse06": 5.796, "dielectric_dependent_pbe0": 8.938, "dielectric_dependent_pbe0_with_vibrations": 8.576}, "cations": {"Ga": {"anions_around": 4.455, "median_bond_angstrom": 1.857}, "P": {"anions_around": 4.0, "median_bond_angstrom": 1.534}}, "largest_force_left_ev_angstrom": 0.021, "structure_from_learned_potential": {"lattice_angstrom": [[12.343, 0.0, 0.0], [0.0, 12.343, 0.0], [0.0, 0.0, 12.343]], "sites_fractional": [["O", 0.4356, 0.3066, 0.9752], ["O", 0.2709, 0.4287, 0.8634], ["O", 0.4695, 0.2735, 0.2634], ["O", 0.1995, 0.4994, 0.3348], ["P", 0.1595, 0.4409, 0.2415], ["O", 0.9297, 0.274, 0.6584], ["O", 0.581, 0.2137, 0.6189], ["P", 0.894, 0.1907, 0.3502], ["P", 0.5945, 0.0872, 0.8755], ["P", 0.1993, 0.0362, 0.6582], ["O", 0.958, 0.5897, 0.0353], ["Ga", 0.9402, 0.4638, 0.1095], ["P", 0.7801, 0.7617, 0.0119], ["O", 0.6375, 0.8055, 0.7744], ["Ga", 0.0266, 0.1998, 0.7486], ["O", 0.7262, 0.7846, 0.2406], ["Ga", 0.7323, 0.6888, 0.7684], ["P", 0.3382, 0.96, 0.4983], ["P", 0.2141, 0.3212, 0.8542], ["P", 0.6173, 0.325, 0.5826], ["O", 0.163, 0.5124, 0.6488], ["O", 0.7258, 0.6652, 0.0757], ["O", 0.6789, 0.1045, 0.7904], ["O", 0.2607, 0.6917, 0.6747], ["P", 0.9897, 0.9536, 0.6722], ["P", 0.1554, 0.7031, 0.8979], ["O", 0.8191, 0.5957, 0.2424], ["O", 0.3241, 0.8585, 0.5595], ["O", 0.0636, 0.7129, 0.1694], ["O", 0.3928, 0.0804, 0.2502], ["O", 0.1978, 0.3204, 0.2288], ["Ga", 0.116, 0.1988, 0.2247], ["O", 0.0685, 0.693, 0.606], ["O", 0.1683, 0.2859, 0.9689], ["O", 0.1608, 0.1449, 0.6924], ["O", 0.8004, 0.7225, 0.8983], ["P", 0.5486, 0.888, 0.7701], ["P", 0.3942, 0.1987, 0.9303], ["O", 0.1246, 0.3209, 0.7738], ["O", 0.2516, 0.9672, 0.7442], ["O", 0.3067, 0.2315, 0.8367], ["O", 0.6675, 0.0322, 0.1641], ["O", 0.0114, 0.8619, 0.7533], ["O", 0.5122, 0.8345, 0.1128], ["P", 0.2902, 0.0046, 0.2613], ["O", 0.0605, 0.7493, 0.9654], ["O", 0.6967, 0.2272, 0.1443], ["O", 0.5589, 0.9646, 0.8786], ["O", 0.0445, 0.1915, 0.0951], ["O", 0.4573, 0.9909, 0.4818], ["O", 0.1896, 0.0679, 0.2372], ["O", 0.8284, 0.1016, 0.0432], ["P", 0.728, 0.6647, 0.2094], ["O", 0.5791, 0.4178, 0.6568], ["O", 0.5885, 0.6319, 0.4373], ["O", 0.885, 0.2573, 0.4633], ["O", 0.8574, 0.2839, 0.2657], ["O", 0.5713, 0.9244, 0.3246], ["O", 0.718, 0.8641, 0.0288], ["O", 0.356, 0.1927, 0.4181], ["Ga", 0.654, 0.0807, 0.6346], ["P", 0.5287, 0.622, 0.3356], ["O", 0.4955, 0.4966, 0.8211], ["Ga", 0.5421, 0.3865, 0.3307], ["O", 0.5481, 0.1253, 0.3668], ["O", 0.9613, 0.0611, 0.7215], ["O", 0.306, 0.9026, 0.1996], ["O", 0.6106, 0.6179, 0.2296], ["O", 0.2368, 0.7879, 0.8703], ["O", 0.3857, 0.5384, 0.0323], ["O", 0.7474, 0.3316, 0.5885], ["O", 0.986, 0.3662, 0.0007], ["O", 0.2981, 0.6873, 0.136], ["P", 0.9976, 0.7017, 0.073], ["P", 0.7574, 0.3247, 0.1981], ["P", 0.8403, 0.2425, 0.5816], ["P", 0.2795, 0.5853, 0.0742], ["O", 0.6791, 0.5524, 0.7721], ["O", 0.4393, 0.8343, 0.7756], ["Ga", 0.9454, 0.7589, 0.6517], ["P", 0.0411, 0.2577, 0.9917], ["O", 0.4892, 0.1544, 0.8498], ["Ga", 0.299, 0.8231, 0.7283], ["O", 0.6264, 0.1227, 0.9903], ["Ga", 0.6353, 0.8845, 0.1699], ["O", 0.6501, 0.3582, 0.8415], ["O", 0.3566, 0.1166, 0.0057], ["O", 0.7928, 0.1324, 0.5987], ["Ga", 0.4081, 0.4426, 0.922], ["O", 0.5583, 0.9676, 0.6766], ["O", 0.4704, 0.5106, 0.3152], ["P", 0.1536, 0.6275, 0.6699], ["O", 0.0364, 0.4399, 0.2179], ["O", 0.8954, 0.78, 0.067], ["O", 0.6546, 0.0129, 0.4952], ["O", 0.678, 0.3794, 0.2716], ["O", 0.2118, 0.4949, 0.1272], ["O", 0.2835, 0.056, 0.5633], ["O", 0.281, 0.9645, 0.3859], ["P", 0.6078, 0.4532, 0.7844], ["O", 0.016, 0.1841, 0.3335], ["O", 0.9156, 0.902, 0.5882], ["O", 0.1032, 0.973, 0.6041], ["P", 0.7197, 0.1106, 0.0867], ["P", 0.5679, 0.0061, 0.4114], ["Ga", 0.4036, 0.7826, 0.188], ["O", 0.5798, 0.3492, 0.47], ["O", 0.8048, 0.3997, 0.1147], ["O", 0.0013, 0.1904, 0.897], ["O", 0.2063, 0.6108, 0.9704], ["O", 0.1058, 0.6439, 0.8002], ["O", 0.4443, 0.7103, 0.3108], ["O", 0.8267, 0.6852, 0.6624], ["O", 0.8248, 0.0959, 0.3446], ["P", 0.4334, 0.1769, 0.3305]]}, "structure_after_r2scan": {"lattice_angstrom": [[12.262, 0.209, -0.101], [0.209, 12.147, -0.178], [-0.101, -0.178, 12.332]], "sites_fractional": [["O", 0.4335, 0.2958, 0.983], ["O", 0.2711, 0.4244, 0.8686], ["O", 0.4625, 0.2754, 0.2702], ["O", 0.1995, 0.5138, 0.3402], ["P", 0.1527, 0.4524, 0.2493], ["O", 0.9229, 0.2758, 0.6613], ["O", 0.5737, 0.2181, 0.62], ["P", 0.8928, 0.1901, 0.3532], ["P", 0.5962, 0.0824, 0.8723], ["P", 0.1961, 0.0306, 0.6548], ["O", 0.9638, 0.5951, 0.0333], ["Ga", 0.9233, 0.4863, 0.1265], ["P", 0.7835, 0.7716, 0.0038], ["O", 0.6489, 0.8135, 0.7411], ["Ga", 0.0209, 0.1993, 0.753], ["O", 0.7336, 0.7844, 0.2356], ["Ga", 0.737, 0.6878, 0.7587], ["P", 0.3366, 0.9528, 0.4926], ["P", 0.208, 0.3202, 0.8613], ["P", 0.6065, 0.3312, 0.5881], ["O", 0.1827, 0.4969, 0.6419], ["O", 0.7341, 0.6697, 0.0628], ["O", 0.6797, 0.1019, 0.7885], ["O", 0.2714, 0.6816, 0.6688], ["P", 0.9892, 0.9461, 0.6721], ["P", 0.1643, 0.6988, 0.8941], ["O", 0.8354, 0.5959, 0.2219], ["O", 0.3275, 0.8495, 0.5504], ["O", 0.0711, 0.7277, 0.1603], ["O", 0.3924, 0.0804, 0.2551], ["O", 0.1903, 0.3282, 0.2366], ["Ga", 0.1093, 0.2067, 0.2296], ["O", 0.0774, 0.6782, 0.6015], ["O", 0.1598, 0.2952, 0.9757], ["O", 0.1548, 0.1411, 0.6922], ["O", 0.8017, 0.7348, 0.8886], ["P", 0.5502, 0.8886, 0.7566], ["P", 0.392, 0.1878, 0.9336], ["O", 0.1188, 0.3211, 0.7785], ["O", 0.2542, 0.9616, 0.7391], ["O", 0.2977, 0.2215, 0.846], ["O", 0.6616, 0.0377, 0.1673], ["O", 0.0176, 0.8535, 0.7504], ["O", 0.5172, 0.828, 0.1069], ["P", 0.2892, 0.0063, 0.2585], ["O", 0.0632, 0.7489, 0.9543], ["O", 0.6904, 0.2317, 0.1421], ["O", 0.5666, 0.9574, 0.8718], ["O", 0.0412, 0.196, 0.0976], ["O", 0.4542, 0.9865, 0.4753], ["O", 0.1886, 0.0741, 0.2358], ["O", 0.8288, 0.0956, 0.0539], ["P", 0.7364, 0.6657, 0.1944], ["O", 0.5676, 0.4242, 0.6674], ["O", 0.611, 0.6223, 0.4246], ["O", 0.8753, 0.2624, 0.4647], ["O", 0.8579, 0.2786, 0.2626], ["O", 0.5742, 0.9245, 0.3206], ["O", 0.7153, 0.8726, 0.0275], ["O", 0.3493, 0.197, 0.4229], ["Ga", 0.6498, 0.0824, 0.6345], ["P", 0.5439, 0.6232, 0.3257], ["O", 0.4932, 0.4991, 0.8403], ["Ga", 0.5381, 0.3889, 0.3355], ["O", 0.5455, 0.1274, 0.3761], ["O", 0.9591, 0.0563, 0.7239], ["O", 0.3086, 0.9059, 0.1892], ["O", 0.625, 0.6126, 0.2169], ["O", 0.2442, 0.7834, 0.8672], ["O", 0.384, 0.5238, 0.0518], ["O", 0.7372, 0.3375, 0.5918], ["O", 0.9741, 0.3768, 0.0167], ["O", 0.2999, 0.6855, 0.1492], ["P", 0.0039, 0.7096, 0.0641], ["P", 0.7533, 0.3259, 0.2024], ["P", 0.8329, 0.2457, 0.5827], ["P", 0.2779, 0.5827, 0.085], ["O", 0.6684, 0.5618, 0.7803], ["O", 0.4479, 0.8253, 0.7675], ["Ga", 0.9518, 0.7468, 0.646], ["P", 0.032, 0.2678, 0.9987], ["O", 0.4866, 0.1483, 0.8477], ["Ga", 0.3045, 0.815, 0.7255], ["O", 0.6284, 0.1182, 0.9879], ["Ga", 0.6342, 0.8885, 0.1696], ["O", 0.6572, 0.3627, 0.8445], ["O", 0.3634, 0.1013, 0.0055], ["O", 0.7872, 0.1346, 0.5958], ["Ga", 0.4079, 0.4344, 0.9329], ["O", 0.5421, 0.9785, 0.6737], ["O", 0.4764, 0.5185, 0.3012], ["P", 0.1671, 0.6139, 0.6645], ["O", 0.0283, 0.4559, 0.23], ["O", 0.8992, 0.7914, 0.0588], ["O", 0.6534, 0.005, 0.4984], ["O", 0.6785, 0.3742, 0.2877], ["O", 0.1991, 0.5019, 0.1324], ["O", 0.2773, 0.0503, 0.559], ["O", 0.279, 0.959, 0.3789], ["P", 0.6047, 0.4587, 0.7939], ["O", 0.0162, 0.1851, 0.3416], ["O", 0.9131, 0.8926, 0.5887], ["O", 0.1001, 0.9649, 0.6014], ["P", 0.7173, 0.1101, 0.0896], ["P", 0.5666, 0.0043, 0.4126], ["Ga", 0.4087, 0.7835, 0.1833], ["O", 0.5628, 0.3599, 0.4784], ["O", 0.793, 0.4051, 0.1228], ["O", 0.9921, 0.2008, 0.9007], ["O", 0.2162, 0.6128, 0.9743], ["O", 0.1215, 0.6316, 0.7961], ["O", 0.4658, 0.7222, 0.3079], ["O", 0.8397, 0.6655, 0.6625], ["O", 0.8272, 0.0929, 0.3475], ["P", 0.4286, 0.1799, 0.3372]]}, "run_times": ["r²SCAN and HSE06 on the channel's crystal in our DFT code (4 atoms): 11 s on 16 vCPUs (Intel Xeon).", "melt, quench and vibrations of the glass with PET-MAD, 6 runs (115 atoms): 1,329 to 2,860 s each on 4 vCPUs (AMD EPYC, Intel Xeon).", "r²SCAN relaxation of the glass in our DFT code, 6 runs (115 atoms): 290 to 589 s each on 16 vCPUs (Intel Xeon).", "levels of the glass in our DFT code, once with HSE06 and twice with dielectric-dependent PBE0, 6 runs (115 atoms): 398 to 894 s each on 16 vCPUs (Intel Xeon).", "melt and quench of the insulator on the channel with PET-MAD, 10 runs (292 atoms): 1,514 to 2,509 s each on 16 vCPUs (AMD EPYC).", "r²SCAN relaxation of the stack in our DFT code, 10 runs (382 atoms): 618 to 1,331 s each on 16 vCPUs (Intel Xeon)."]}